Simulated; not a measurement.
{"formula": "TiW3P4", "space_group": "Pm", "property": "electric field gradients and quadrupole couplings", "method": {"name": "r²SCAN", "program": "dft", "known_error": "In our tests on 74 crystals, 83 quadrupole couplings of various elements lay typically 10% from the measured ones, and within 25% four times in five, though small ones can be far off."}, "notes": ["The gradients are for atoms at rest. Vzz is the tensor's principal value of largest size. A coupling is the size of eQVzz/h, for the isotope's tabulated quadrupole moment Q (Stone, IAEA, INDC(NDS)-0833, 2021). A site's number counts its element's sites in the structure's order.", "Spin–orbit coupling is left out, which can move the gradients at and beside W. In our tests it moved some heavy elements' by next to nothing, and Bi's in Bi₂Se₃ by over half.", "We haven't compared a gradient at W1, W2 and W3 with measurement, so the known error doesn't cover it."], "caution": "Some of these results are doubtful; see the notes after them.", "structure": {"cell": {"a": 5.758, "b": 3.292, "c": 6.234, "beta": 90.29}, "sites": [["Ti", "1a", 0, 0, 0], ["W", "1a", 0.4951, 0, 0.1197], ["W", "1b", 0.4817, 0.5, 0.4973], ["W", "1b", 0.9788, 0.5, 0.6206], ["P", "1a", 0.1857, 0, 0.3838], ["P", "1a", 0.6843, 0, 0.7412], ["P", "1b", 0.3017, 0.5, 0.8722], ["P", "1b", 0.7936, 0.5, 0.2373]], "relaxed_in": "r²SCAN", "starting_structure": "a calculated one from the Materials Project"}, "values": {"sites": {"Ti": {"Vzz_1e21_V_per_m2": 1.89, "asymmetry": 0.58, "Vzz_axis": "along b", "isotope": "49Ti", "quadrupole_coupling_size_MHz": 11.3, "highest_NQR_line_MHz": 2.34}, "W1": {"Vzz_1e21_V_per_m2": 16.4, "asymmetry": 0.1}, "W2": {"Vzz_1e21_V_per_m2": 16.3, "asymmetry": 0.35}, "W3": {"Vzz_1e21_V_per_m2": 13.6, "asymmetry": 0.12}, "P1": {"Vzz_1e21_V_per_m2": -2.2, "asymmetry": 0.26}, "P2": {"Vzz_1e21_V_per_m2": -2.88, "asymmetry": 0.6}, "P3": {"Vzz_1e21_V_per_m2": -2.17, "asymmetry": 0.79}, "P4": {"Vzz_1e21_V_per_m2": 3.47, "asymmetry": 0.89}}}, "ground_state": {"method": "r²SCAN", "program": "dft", "energy_above_hull_meV_per_atom": 34, "magnetic_order": "none"}, "notes_on_the_results": {"notes": ["At W1, W2, W3, P1, P2, P3 and P4, a coarser mesh of k-points may change the gradient by up to a quarter, or by 0.04 × 10²¹ V/m² where it is small.", "Where the asymmetry is near 1, Vzz's sign and axis say little."]}, "run_times": {"this_property": ["r²SCAN single point with electric field gradients, 2 runs (8 atoms): 23 s (1,540 k-points) and 40 s (3,240 k-points) on 16 vCPUs (AMD EPYC)."]}}